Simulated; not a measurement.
{"formula": "Lu2CuB4O10", "space_group": "P2_1/c", "property": "a calculation that gave no result", "of": {"calculation": "magnetocrystalline anisotropy", "settings": {"functional": "r2SCAN", "self-consistent": false}}, "method": {"name": "magnetocrystalline anisotropy, for the crystal as relaxed in r²SCAN+U (U = 3 eV on Cu)", "program": "dft"}, "notes": ["The remaining notes are on the crystal's structure and ground state.", "In our tests on ten oxides and oxychlorides of divalent Cu, the gap in r²SCAN with a U missed measured ones by 0.4 eV on average, and was from 1.0 too narrow to 0.4 too wide.", "r²SCAN+U can choose the wrong magnetic order, or give one to a crystal that really has none."], "caution": "The crystal's structure or ground state is in some doubt; see the notes after the results.", "structure": {"cell": {"a": 4.52, "b": 7.176, "c": 9.256, "beta": 89.82}, "sites": [["Lu", "4e", 0.0023, 0.1025, 0.3354], ["Cu", "2a", 0, 0, 0], ["B", "4e", 0.4641, 0.7311, 0.9196], ["B", "4e", 0.469, 0.097, 0.8368], ["O", "4e", 0.2145, 0.5902, 0.6663], ["O", "4e", 0.2328, 0.6087, 0.96], ["O", "4e", 0.3218, 0.5903, 0.3604], ["O", "4e", 0.3361, 0.1643, 0.6987], ["O", "4e", 0.3517, 0.2199, 0.9526]], "relaxed_in": "r²SCAN+U (U = 3 eV on Cu)", "starting_structure": "a measured one from the Crystallography Open Database"}, "ground_state": {"method": "r²SCAN+U", "program": "dft", "energy_above_hull_meV_per_atom": 0, "magnetic_order": "ferromagnetic", "kind_of_order_is_decided_in_this_method": false}, "notes_on_the_results": {"notes": ["The anisotropy is not settled, since second variation couldn't be solved, and self-consistent runs alone aren't made for an order of so low a symmetry. The finest k-mesh has 32 points, with a smearing of 0.05 eV.", "The remaining notes are on the crystal's structure and ground state.", "The magnetic order is undecided, since the lowest states are too close to rank with confidence."]}, "run_times": {"this_calculation": ["r²SCAN single point with force-theorem magnetic anisotropy, stopped by an error (34 atoms, 32 k-points, spin-polarised): 43 s on 16 vCPUs (AMD EPYC).", "r²SCAN single point (34 atoms, 32 k-points, spin-polarised): 25 s on 16 vCPUs (AMD EPYC).", "pymatgen, Ewald sums of magnetic dipoles: 1 s on 4 vCPUs (AMD EPYC).", "Together these used 18 vCPU-minutes."]}}